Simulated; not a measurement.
{"material": "amorphous Si₇₁K₂₉ oxide", "family": "silicate glasses and oxynitrides", "design": {"base": "Si", "second": "K", "second_percent": 29, "third": null, "third_percent": 0, "fourth": null, "fourth_percent": 0, "nitrogen": 0}, "nominal_atomic_percent": {"K": 11.31, "O": 61.01, "Si": 27.68}, "method": "One cell of this glass, which learned potentials quenched from the melt and DFT then relaxed. One cell's values scatter about the glass's. Springs kept the hot anions from pairing. So fast a quench leaves more disorder than a real glass has, and the composition may really crystallise or unmix. VASP then calculated the cells in r²SCAN+rVV10 at one k-point, without spin. A cell counts as relaxed if no force is over 0.15 eV/Å. A learned potential proposes how the ions follow a strain or a field, and directions in which it slides are pinned. That can leave one cell's modulus a fifth too high. The moduli are Voigt's averages, an upper bound. Neighbours are counted within 1.32 times the cation's usual distance to its three nearest anions, and their means are over the cations. The mean bond length averages each kind of bond's median. The formation energy is from the elements' crystals and molecules, whose runs had their own cutoff and k-meshes, with no correction. The electrons' responses are plain r²SCAN's. The spectrum is of independent electrons on a finer mesh, with the empty bands raised by HSE06's shift. Tauc's line is fitted where α is 30,000 to 200,000 per cm, and no gap is given where it ends well below the cells' lowest transitions. The index is at 633 nm, from ε∞ in a finite field, with that spectrum's dispersion.", "check_against_measurements": {"summary": "Against measurements on dense films and bulk glasses of oxides and oxynitrides, this method's mean error, and its root-mean-square error in a change, were: density 1% low and 5% (45 cases); Young's modulus 18% low and 21% (29 cases); index 1% high and 3% (34 cases); dielectric constant κ 3% low and 37% (76 cases); Tauc gap 13% low and 23% (31 cases, and 1 with no value). Over amorphous materials of all sorts, they were 1% high and 2% for 50 bond lengths, and 1% high and 13% for 53 coordination numbers. No formation energy or thermal conductivity was compared.", "properties": {"density": {"bar": "met", "least_change_taken_as_resolved": "12%"}, "Young's modulus": {"bar": "missed, with an error in a change of 21% (23% among films), against a bar of 11% and 64% for predicting no change", "least_change_taken_as_resolved": "26%"}, "refractive index": {"bar": "missed, with an error in a change of 4.1% among films, against a bar of 3.5% and 19% for predicting no change", "least_change_taken_as_resolved": "7%"}, "dielectric constant κ": {"bar": "missed, with an error in a change of 37% (45% among films), against a bar of 15% and 90% for predicting no change", "least_change_taken_as_resolved": "57%"}, "Tauc gap": {"bar": "missed, with an error in a change of 23%, against a bar of 9% and 39% for predicting no change", "least_change_taken_as_resolved": "26%"}, "mean bond length": {"bar": "missed, with an error in a change of 2.7% among films, against a bar of 2% and 22% for predicting no change", "least_change_taken_as_resolved": "4%"}, "mean coordination number": {"bar": "missed, with an error in a change of 13% (15% among films), against a bar of 10% and 69% for predicting no change", "least_change_taken_as_resolved": "17%"}}}, "atoms_in_the_cell": {"K": 12, "O": 62, "Si": 28}, "density_g_per_cm3": 2.229, "youngs_modulus_gpa": 41.991, "mean_coordination": 4.75, "mean_bond_length_angstrom": 2.145, "formation_energy_ev_per_atom": -2.853, "bulk_modulus_gpa": 26.487, "shear_modulus_gpa": 16.99, "failures": [], "structure_from_the_learned_potential": {"cubic_cell_side_angstrom": 11.931, "positions_angstrom": {"K": [[9.197, 2.833, 4.064], [8.3, 4.164, 0.432], [7.99, 0.933, 7.879], [3.321, 7.237, 11.409], [5.087, 10.619, 1.447], [1.888, 11.428, 11.819], [7.791, 7.476, 11.174], [11.359, 5.423, 5.6], [1.621, 9.161, 8.021], [9.373, 9.438, 1.673], [8.158, 4.693, 7.917], [6.522, 5.833, 2.898]], "O": [[1.19, 8.707, 5.17], [2.522, 0.878, 6.621], [5.125, 10.585, 4.408], [2.968, 3.184, 8.607], [10.481, 9.321, 8.435], [10.843, 9.924, 4.737], [4.922, 5.666, 5.603], [3.516, 3.511, 5.169], [7.069, 3.086, 2.473], [6.132, 3.361, 4.888], [2.406, 6.406, 5.313], [0.887, 10.013, 2.884], [4.515, 2.187, 3.137], [9.921, 3.145, 6.547], [10.416, 7.629, 3.654], [1.36, 2.642, 0.586], [7.876, 2.952, 9.756], [1.343, 5.253, 0.808], [3.387, 5.639, 7.742], [2.053, 1.619, 4.11], [5.779, 5.691, 0.147], [7.287, 11.14, 5.813], [6.037, 8.792, 5.838], [11.308, 1.618, 10.954], [2.784, 9.255, 1.114], [4.234, 11.733, 11.165], [5.941, 3.043, 11.583], [0.206, 8.496, 0.982], [1.069, 8.265, 10.355], [1.075, 11.313, 5.125], [10.489, 9.046, 11.056], [9.025, 7.019, 8.67], [6.602, 0.92, 3.981], [0.029, 1.601, 5.833], [7.444, 10.099, 0.092], [3.7, 8.526, 4.255], [3.616, 4.106, 0.252], [11.248, 6.542, 11.562], [8.181, 9.192, 7.322], [11.567, 11.184, 9.849], [2.503, 3.778, 2.683], [5.115, 0.635, 6.181], [3.922, 8.007, 6.677], [6.339, 10.97, 9.672], [11.064, 5.613, 2.212], [8.951, 10.949, 9.979], [0.451, 3.311, 7.669], [4.002, 11.701, 8.514], [10.187, 7.832, 6.324], [0.886, 3.674, 10.186], [11.051, 3.994, 0.186], [5.624, 1.503, 9.496], [10.76, 1.272, 8.257], [1.235, 1.284, 9.207], [4.716, 4.716, 9.863], [5.159, 3.773, 7.34], [8.413, 9.003, 4.712], [7.42, 0.792, 11.274], [9.138, 5.352, 4.006], [8.719, 6.802, 1.716], [1.734, 7.505, 2.9], [3.609, 10.39, 6.37]], "Si": [[7.457, 9.519, 5.936], [3.694, 6.466, 6.366], [0.156, 2.955, 11.447], [6.773, 2.119, 10.503], [10.314, 10.102, 9.838], [1.509, 8.82, 1.898], [6.111, 2.417, 3.487], [7.505, 11.13, 10.838], [1.439, 2.884, 8.882], [4.987, 0.01, 9.814], [3.833, 11.888, 6.942], [2.27, 3.935, 1.086], [3.146, 2.765, 3.767], [5.992, 11.783, 5.029], [2.279, 7.75, 4.39], [11.644, 5.444, 0.738], [0.502, 10.0, 4.442], [4.489, 9.273, 5.509], [11.169, 2.366, 7.055], [4.955, 4.03, 5.742], [9.431, 8.221, 7.775], [11.633, 0.829, 9.552], [9.965, 8.548, 4.879], [5.085, 4.417, 11.478], [9.688, 6.309, 2.875], [1.427, 0.906, 5.428], [11.82, 8.078, 11.358], [4.088, 4.326, 8.45]]}}, "structure_relaxed_by_dft": {"cubic_cell_side_angstrom": 11.875, "positions_angstrom": {"K": [[9.243, 2.87, 3.995], [8.263, 4.201, 0.454], [7.96, 0.961, 7.846], [3.386, 7.275, 11.161], [5.072, 10.57, 1.476], [1.902, 11.423, 11.778], [7.817, 7.394, 11.118], [11.275, 5.42, 5.705], [1.512, 9.15, 7.922], [9.363, 9.391, 1.638], [8.106, 4.657, 7.861], [6.464, 5.851, 2.917]], "O": [[1.151, 8.644, 5.091], [2.457, 0.89, 6.602], [5.073, 10.564, 4.395], [2.972, 3.169, 8.62], [10.429, 9.301, 8.357], [10.794, 9.942, 4.674], [4.929, 5.678, 5.609], [3.517, 3.533, 5.175], [7.07, 3.088, 2.459], [6.131, 3.377, 4.874], [2.399, 6.36, 5.288], [0.856, 9.907, 2.772], [4.502, 2.209, 3.139], [9.85, 3.103, 6.539], [10.381, 7.647, 3.594], [1.388, 2.626, 0.598], [7.888, 2.974, 9.779], [1.295, 5.236, 0.789], [3.378, 5.609, 7.729], [2.006, 1.701, 4.104], [5.786, 5.692, 0.182], [7.217, 11.09, 5.84], [5.982, 8.737, 5.79], [11.278, 1.534, 10.963], [2.786, 9.174, 1.027], [4.248, 11.735, 11.155], [5.916, 3.029, 11.573], [0.228, 8.333, 0.898], [0.999, 8.058, 10.184], [1.155, 11.258, 4.964], [10.414, 8.937, 10.973], [9.068, 6.94, 8.605], [6.585, 0.931, 3.987], [11.828, 1.491, 5.795], [7.385, 10.009, 0.079], [3.667, 8.496, 4.227], [3.598, 4.136, 0.247], [11.079, 6.422, 11.487], [8.113, 9.095, 7.294], [11.541, 11.079, 9.829], [2.512, 3.836, 2.683], [5.06, 0.68, 6.163], [3.862, 7.998, 6.666], [6.303, 10.934, 9.608], [10.97, 5.551, 2.233], [8.915, 10.897, 9.938], [0.485, 3.228, 7.587], [3.961, 11.704, 8.502], [10.162, 7.834, 6.257], [0.822, 3.625, 10.126], [10.975, 3.9, 0.244], [5.635, 1.535, 9.453], [10.715, 1.235, 8.254], [1.253, 1.242, 9.196], [4.744, 4.715, 9.836], [5.171, 3.757, 7.332], [8.363, 8.999, 4.676], [7.391, 0.776, 11.243], [9.076, 5.401, 4.079], [8.655, 6.773, 1.729], [1.755, 7.418, 2.84], [3.57, 10.368, 6.358]], "Si": [[7.398, 9.464, 5.913], [3.672, 6.45, 6.356], [0.155, 2.902, 11.423], [6.77, 2.127, 10.494], [10.264, 10.03, 9.786], [1.515, 8.708, 1.812], [6.107, 2.428, 3.48], [7.463, 11.062, 10.787], [1.439, 2.84, 8.841], [4.969, 0.054, 9.781], [3.781, 11.868, 6.929], [2.26, 3.955, 1.086], [3.137, 2.809, 3.767], [5.946, 11.753, 5.032], [2.262, 7.687, 4.34], [11.536, 5.378, 0.752], [0.508, 9.95, 4.341], [4.438, 9.247, 5.488], [11.101, 2.306, 7.024], [4.962, 4.041, 5.74], [9.407, 8.168, 7.711], [11.597, 0.782, 9.539], [9.923, 8.56, 4.822], [5.084, 4.419, 11.455], [9.627, 6.301, 2.897], [1.397, 0.901, 5.377], [11.723, 7.924, 11.233], [4.094, 4.306, 8.439]]}}, "run_times": ["melt and quench on the learned potential PET-MAD-S 1.6 (with VASP's single points, to correct its pressure), 6 runs (96 to 102 atoms): 4,442 to 5,546 s each on 4 vCPUs (AMD EPYC).", "r²SCAN+rVV10 relaxation in VASP, 6 runs (96 to 102 atoms): 857 to 1,317 s each on 16 vCPUs (AMD EPYC, Intel Xeon).", "r²SCAN response to a field in VASP, 4 runs (96 to 102 atoms): 1,361 to 2,295 s each on 16 vCPUs (AMD EPYC).", "r²SCAN+rVV10 force constants in VASP, 4 runs (96 to 102 atoms): 582 to 847 s each on 16 vCPUs (AMD EPYC, Intel Xeon).", "r²SCAN+rVV10 elastic constants in VASP, 6 runs (96 to 102 atoms): 963 to 1,535 s each on 16 vCPUs (AMD EPYC, Intel Xeon).", "HSE06 levels in VASP, 4 runs (96 to 102 atoms): 131 to 161 s each on 16 vCPUs (AMD EPYC, Intel Xeon).", "r²SCAN optical spectrum in VASP, 4 runs (96 to 102 atoms): 603 to 1,096 s each on 16 vCPUs (AMD EPYC).", "a step, with no result: 4,397 s on 16 vCPUs (AMD EPYC)."]}